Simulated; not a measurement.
{"fragment": "PF", "formula": "PF", "face": "MnP-type RhSi(011)", "about": "Part of a network of reactions for the thermal atomic layer deposition of RhSi on itself. The slab was cut from the crystal at rev-vdW-DF2's lattice (a = 5.570, b = 3.107, c = 6.393 Å), and is 7.0 Å thick, with its lowest 50% of atoms held and Si outermost. In rev-vdW-DF2 it had the lowest surface energy of 38 endings of 9 low-index faces that aren't polar, each in its smallest cell, at chemical potentials midway between those of the film's equilibria with its two neighbouring solids. In rev-vdW-DF2's tests of this slab with Cl, CO and an adatom, a finer k-mesh than the energies' moved an energy of adsorption by up to 0.02 eV (1.2%), and more held layers by 0.05 eV (3.8%), where the percentages are of those energies' mean size. The film is taken to be this form of the crystal, though it may grow in another, or be amorphous.", "method": "Plane-wave PAW DFT. rev-vdW-DF2 made the structures and vibrations, from starts that learned potentials proposed, and r²SCAN+rVV10, optB88-vdW and RPBE are single points on those structures. optB88-vdW is close kin to rev-vdW-DF2, so their agreement shows little, and RPBE has no dispersion, so it binds large fragments too weakly. A star marks what is adsorbed. Each fragment is alone in its cell on a clean face, where a film that grows is crowded and rough. Energies are electronic, with no zero-point energy unless they say so. The slab is Rh48Si48, with its lowest 48 atoms held, in a cell of 1.58 nm² by 22.5 Å, with a dipole correction. Its k-mesh is 2×2 shifted for structures and 2×2 shifted for energies, which are extrapolated from a Gaussian smearing of 0.2 eV. Each energy had a search for lower electronic states. rev-vdW-DF2's also tested for a magnet, and the other methods have spin only where it found one. Free molecules and solids were relaxed in rev-vdW-DF2 too, in cells and meshes of their own, and each method has one cutoff for them and the slab. Atoms count as bonded within 1.22 times the sum of their covalent radii plus 0.1 Å, and hollows of different stacking aren't told apart. Wavenumbers are with the slab held still, so by the reduced mass the stretch of a bond to one of its atoms is too low, by up to about half where that atom is much the lighter.", "search": "The learned potential PET-MAD relaxed 40 starts, which were made by docking it at random sites. It then tried 16 changes to the lowest. Another learned potential relaxed 48 more starts. DFT relaxed 4 of the proposed structures.", "known_errors": ["Against 9 binding energies of H, O and small molecules on Ru, Rh and Ir, derived from measurements, the mean absolute error was 0.33 eV (29% of the mean size) in rev-vdW-DF2, 0.49 (43%) in r²SCAN+rVV10, 0.33 (29%) in optB88-vdW and 0.29 (25%) in RPBE. In rev-vdW-DF2, all of them were too strong. RPBE's error is mostly that of NH₃ and two alkanes, which it binds too weakly or not at all. In rev-vdW-DF2, 7 differences between them of over 0.2 eV (0.61 on average) were 25% off, and 100% had the right sign. So rev-vdW-DF2 missed our pass mark (0.2 eV and 25%, with differences under 50% off and 85% right in sign). Trends between faces are barely tested. No measured case had a halogen, a precursor or a large ligand, or was on Mo or a compound.", "A random 75 early fragments were searched again, about three times as hard and from another seed. In rev-vdW-DF2 that found a state over 0.1 eV lower (3% of a mean formation energy) in 6 of them, by at most 0.8 eV. The larger ones among them had had about 50 to 65 starts on PET-MAD, where later ones have 112."], "first_starts_that_became_something_else_on_PET-MAD": {"F* + P*": 8}, "formation_energy_eV": {"reaction": "HF(g) + PH3(g) → PF* + 2 H2(g)", "rev-vdW-DF2": -1.31, "r²SCAN+rVV10": -1.28, "optB88-vdW": -1.33, "RPBE": -0.75, "range": "0.58 eV, 50% of their mean size (0.05 eV without RPBE)", "signs": "agree"}, "in_rev-vdW-DF2": {"bonded": "P to 2 Rh and 1 Si", "bonds_to_the_slab_Å": {"P2–Si(s)": [2.38], "P2–Rh(s)": [2.38, 2.39]}, "own_bonds_Å": {"F1–P2": 1.63}, "bader_charge_e": -0.27, "bader_charges_e": {"F1": -0.79, "P2": 0.53}, "work_function_eV": {"clean": 4.84, "with_it": 4.98}, "d_band_centre_of_the_bonded_atoms_when_clean_eV": -2.06, "largest_move_of_a_slab_atom_Å": 0.23, "wavenumbers_cm-1": "96 104 195 249 304 719", "poses_and_their_eV_above_it_on_the_structures_mesh": [["P to 2 Rh and 1 Si", 0.0], ["P to 2 Rh and 2 Si", 0.24], ["P to 2 Rh", 0.28], ["P to 1 Rh and 2 Si", 0.46]], "structure_Å": "F1 0.00 0.00 2.37; P2 -0.31 -1.08 1.19; Rh(s) -0.54 0.18 -0.82; Rh(s) 1.42 -1.74 -0.32; Si(s) -2.48 -1.04 0.22"}, "run_times": ["a search for a fragment's poses with the learned potential PET-MAD (98 atoms): 124 s on 16 vCPUs (AMD EPYC).", "relaxations with a learned potential, and not DFT (98 atoms): 8 s on one shared H100.", "rev-vdW-DF2 relaxation of a slab, 5 runs (96 to 98 atoms): 34 to 112 s each on 16 vCPUs (AMD EPYC, Intel Xeon).", "rev-vdW-DF2 single point on a slab, with a search for lower electronic states, 3 runs (96 to 98 atoms): 20 to 493 s each on 16 vCPUs (AMD EPYC).", "r²SCAN+rVV10 single point on a slab, with a search for lower electronic states, 2 runs (96 to 98 atoms): 98 to 316 s each on 16 vCPUs (AMD EPYC, Intel Xeon).", "optB88-vdW single point on a slab, with a search for lower electronic states, 2 runs (96 to 98 atoms): 34 to 35 s each on 16 vCPUs (AMD EPYC).", "RPBE single point on a slab, with a search for lower electronic states, 2 runs (96 to 98 atoms): 19 to 26 s each on 16 vCPUs (AMD EPYC).", "rev-vdW-DF2 force constants of an adsorbate by finite differences in the DFT code (98 atoms): 294 s on 16 vCPUs (AMD EPYC)."]}